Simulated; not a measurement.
{"formula": "Zr4InSnC2", "space_group": "P-6m2", "property": "orbital make-up of the electronic states", "method": {"name": "r²SCAN, with Löwdin's projections of the states", "program": "our DFT code", "known_error": "In our tests on 61 crystals, our DFT code and VASP agreed within 0.05 eV on a centre and 1 point on a share nine times in ten, but another choice of orbitals often changes a share by 10 to 60% of itself, and typically moves a centre by 0.1 eV, or by 0.3 for an early metal's d and 0.7 for a metal's p."}, "notes": ["Our DFT code projects the states on free atoms' orbitals, made orthogonal by Löwdin's method, and our own script averages over energy, so counts and shares are approximate.", "A shell's centre is the mean energy of the middle 80% of its filled states, over all its element's atoms, and its marks are the means around their 10% and 90% points. Its count includes its share of the bonds, so a formally empty shell has one too.", "Energies are from the Fermi level, and states are counted down to −17 eV. A shell may have gaps between its marks, so its centre is a mean and needn't be a level. Weight in a distant band can pull a mark far out, and the centre too.", "Densities of states are of both spins, and are converged to about 5%, except beside narrow peaks and in dips. Those at the Fermi level are averaged over about 0.1 eV, so beside a steep edge they take in its tail.", "The rest of the states lies in shells that aren't named, such as most elements' outer s, or in no orbital, as between the atoms. Most metals' empty p shells aren't projected on, so their neighbours' counts and shares take in part of that weight.", "These states are calculated without spin–orbit coupling, which would split In 5p and Sn 5p."], "values": {"filled_shells": {"Zr 4d": {"electrons_per_atom": 2.9, "centre_eV": -2.63, "lower_mark_eV": null, "upper_mark_eV": -0.7}, "In 5s": {"electrons_per_atom": 1.2, "centre_eV": -5.27, "lower_mark_eV": -7.7, "upper_mark_eV": -2.3}, "In 5p": {"electrons_per_atom": 2.2, "centre_eV": -2.27, "lower_mark_eV": null, "upper_mark_eV": -0.8}, "Sn 5s": {"electrons_per_atom": 1.4, "centre_eV": -7.66, "lower_mark_eV": -9.8, "upper_mark_eV": -3.8}, "Sn 5p": {"electrons_per_atom": 2.8, "centre_eV": -3.0, "lower_mark_eV": null, "upper_mark_eV": -1.4}, "C 2p": {"electrons_per_atom": 3.3, "centre_eV": -3.39, "lower_mark_eV": -4.6, "upper_mark_eV": -2.5}}, "states_at_the_fermi_level_per_eV_per_atom": 0.33, "mean_states_per_eV_per_atom_in_ranges_from_the_fermi_level": {"−1.5 to 0 eV": 0.45, "−0.3 to 0 eV": 0.26, "0 to 0.3 eV": 0.35, "0 to 1.5 eV": 0.45}, "shares_at_the_fermi_level_percent": {"Zr 4d": 74, "Sn 5p": 10, "In 5p": 7, "C 2p": 4, "Sn 5s": 1, "In 5s": 1, "the rest": 5}, "states_at_the_fermi_level_per_eV_per_atom_of_its_element": {"Zr 4d": 0.48, "In 5s": 0.023, "In 5p": 0.18, "Sn 5s": 0.027, "Sn 5p": 0.25, "C 2p": 0.047}}, "structure": {"cell": {"a": 3.374, "c": 14.809}, "sites": [["Zr", "2g", 0, 0, 0.3365], ["Zr", "2h", "1/3", "2/3", 0.1693], ["In", "1a", 0, 0, 0], ["Sn", "1d", "1/3", "2/3", 0.5], ["C", "2i", "2/3", "1/3", 0.252]], "relaxed_in": "r²SCAN", "starting_structure": "a calculated one from the Open Quantum Materials Database"}, "ground_state": {"method": "r²SCAN", "program": "our DFT code", "energy_above_hull_meV_per_atom": 0, "magnetic_order": "none"}, "notes_on_the_results": {"notes": ["Part of Zr 4d lies far down, among the s bands, which pull its lower mark down to −7.3 eV, so that isn't given as a value.", "Part of In 5p lies far down, among the s bands, which pull its lower mark down to −6.2 eV, so that isn't given as a value.", "Part of Sn 5p lies far down, among the s bands, which pull its lower mark down to −6.8 eV, so that isn't given as a value.", "Within 1.5 eV of the Fermi level the density of states, per eV and atom and averaged over about 0.1 eV, is highest (0.76) at the lower end of that range. Within 1.5 eV of the Fermi level it is lowest (0.25) at −0.20 eV."]}, "run_times": {"this_property": ["Our DFT code, r²SCAN single point with density of states (8 atoms, 432 k-points, 2,420-point k-mesh for the density of states): 54 s on 4 vCPUs (AMD EPYC)."]}}